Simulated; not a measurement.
{"formula": "Ba2CaUO6", "space_group": "P2_1/c", "property": "band gap", "method": {"name": "HSE06, without phonons or spin–orbit coupling, but for the values that name the coupling", "program": "dft", "known_error": "In our three tests on gaps that end in an empty f level, HSE06 without spin–orbit coupling lay 0 to 1.1 eV above the measured optical gap."}, "notes": ["The change that spin–orbit coupling makes to the gap is from HSE06 made self-consistent with it.", "Coordinates of k are in the reciprocal axes of the conventional cell."], "structure": {"cell": {"a": 6.17, "b": 6.131, "c": 10.623, "beta": 125.37}, "sites": [["Ba", "4e", 0.2552, 0.0179, 0.7496], ["Ca", "2a", 0, 0, 0], ["U", "2d", 0.5, 0, 0.5], ["O", "4e", 0.1937, 0.012, 0.2649], ["O", "4e", 0.2792, 0.7141, 0.0367], ["O", "4e", 0.3271, 0.2402, 0.0396]], "relaxed_in": "r²SCAN", "starting_structure": "a calculated one from the Materials Project"}, "values": {"band_gap_eV": 4.13, "gap_type": "indirect, but nearly direct", "valence_top_at": "Γ", "conduction_bottom_at": "zone-boundary point k = (0.5, 0, 0)", "least_direct_gap_eV": 4.15, "least_direct_gap_at": "Γ", "band_gap_with_spin_orbit_eV": 3.81, "least_direct_gap_with_spin_orbit_eV": 3.82}, "ground_state": {"method": "r²SCAN", "program": "dft", "energy_above_hull_meV_per_atom": 0, "band_gap_eV": 2.45, "band_gap_with_spin_orbit_eV": 2.15, "magnetic_order": "none"}, "run_times": {"this_property": ["HSE06 single point with band energies, 2 runs (20 atoms): 41 s (12 k-points, bands at 2 k-points) and 2.4 min (36 k-points, bands at 7 k-points) on 16 vCPUs (AMD EPYC).", "HSE06+SOC single point with band energies (20 atoms, 12 k-points, bands at 2 k-points): 2.0 min on 32 vCPUs (AMD EPYC).", "Together these used 1.9 vCPU-hours."]}}